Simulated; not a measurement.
{"formula": "InAlP2Se8", "space_group": "P222", "property": "orbital make-up of the electronic states", "method": {"name": "r²SCAN+rVV10, with Löwdin's projections of the states", "program": "our DFT code", "known_error": "In our tests on 61 crystals, our DFT code and VASP agreed within 0.05 eV on a centre and 1 point on a share nine times in ten, but another choice of orbitals often changes a share by 10 to 60% of itself, and typically moves a centre by 0.1 eV, or by 0.3 for an early metal's d and 0.7 for a metal's p."}, "notes": ["Our DFT code projects the states on free atoms' orbitals, made orthogonal by Löwdin's method, and our own script averages over energy, so counts and shares are approximate.", "A shell's centre is the mean energy of the middle 80% of its filled states, over all its element's atoms, and its marks are the means around their 10% and 90% points. Its count includes its share of the bonds, so a formally empty shell has one too.", "Energies are from the valence-band top, and states are counted down to −17 eV. A shell may have gaps between its marks, so its centre is a mean and needn't be a level. Weight in a distant band can pull a mark far out, and the centre too.", "The shares of the highest filled and the lowest empty state are means over any states that are degenerate with them. Those within 0.3 eV can differ, since a flatter band nearby can outweigh that state.", "The rest of the states lies in shells that aren't named, such as most elements' outer s, or in no orbital, as between the atoms.", "These states are calculated without spin–orbit coupling, which would split In 5p and Se 4p.", "The remaining notes are on the crystal's structure and ground state.", "The gap in r²SCAN+rVV10 is typically 20 to 30% too narrow, by our tests."], "values": {"filled_shells": {"In 5s": {"electrons_per_atom": 1.0, "centre_eV": -5.84, "lower_mark_eV": -12.5, "upper_mark_eV": -3.7}, "In 5p": {"electrons_per_atom": 1.6, "centre_eV": null, "lower_mark_eV": null, "upper_mark_eV": -1.2}, "Al 3p": {"electrons_per_atom": 1.6, "centre_eV": null, "lower_mark_eV": null, "upper_mark_eV": -1.6}, "P 3p": {"electrons_per_atom": 2.9, "centre_eV": null, "lower_mark_eV": null, "upper_mark_eV": -3.9}, "Se 4p": {"electrons_per_atom": 4.4, "centre_eV": -2.31, "lower_mark_eV": -5.6, "upper_mark_eV": -0.5}}, "shares_within_0.3_eV_of_the_valence_band_top_percent": {"Se 4p": 95, "P 3p": 1, "In 5p": 1, "the rest": 3}, "shares_within_0.3_eV_of_the_conduction_band_bottom_percent": {"Se 4p": 60, "In 5p": 2, "P 3p": 2, "Al 3p": 2, "In 5s": 2, "the rest": 32}, "shares_of_the_highest_filled_state_percent": {"Se 4p": 97, "In 5p": 1, "the rest": 2}, "shares_of_the_lowest_empty_state_percent": {"Se 4p": 59, "Al 3p": 3, "In 5p": 3, "P 3p": 2, "the rest": 34}}, "structure": {"cell": {"a": 6.009, "b": 6.404, "c": 9.333}, "sites": [["In", "1a", 0, 0, 0], ["Al", "1g", 0, 0.5, 0.5], ["P", "1c", 0, 0.5, 0], ["P", "1h", 0.5, 0.5, 0.5], ["Se", "4u", 0.2202, 0.2906, 0.1293], ["Se", "4u", 0.2709, 0.2908, 0.6208]], "relaxed_in": "r²SCAN+rVV10", "starting_structure": "a calculated one, made by putting other elements into a structure from the Materials Project or the Crystallography Open Database and relaxing it with the learned potential PET-OMat"}, "ground_state": {"method": "r²SCAN+rVV10", "program": "our DFT code", "energy_above_hull_meV_per_atom": 81, "magnetic_order": "none"}, "notes_on_the_results": {"notes": ["Part of In 5p lies far down, among the s bands, which pull its lower mark down to −14.1 eV, and can pull its centre too, which comes out at −5.19 eV, so neither is given as a value.", "Part of Al 3p lies far down, among the s bands, which pull its lower mark down to −14.2 eV, and can pull its centre too, which comes out at −6.12 eV, so neither is given as a value.", "Part of P 3p lies far down, among the s bands, which pull its lower mark down to −13.0 eV, and can pull its centre too, which comes out at −6.39 eV, so neither is given as a value."]}, "run_times": {"this_property": ["Our DFT code, r²SCAN+rVV10 single point with density of states (12 atoms, 48 k-points, 486-point k-mesh for the density of states): 43 s on 16 vCPUs (AMD EPYC)."]}}